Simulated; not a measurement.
{"fragment": "CH3CCH3", "formula": "C3H6", "face": "θ-CuAl₂(101)", "about": "Part of a network of reactions for the thermal atomic layer deposition of CuAl2 on itself. The slab was cut from the crystal at rev-vdW-DF2's lattice (a = 6.044, c = 4.870 Å), and is 6.3 Å thick, with its lowest 42% of atoms held and Al and Cu outermost. In rev-vdW-DF2 its surface energy is 20% above that of the lowest face that was tried, (001), at chemical potentials midway between those of the film's equilibria with its two neighbouring solids. In rev-vdW-DF2's tests of this slab with Cl, CO and an adatom, a finer k-mesh than the energies' moved an energy of adsorption by up to 0.03 eV (2.5%), a wider cell (where the site was the same) by 0.01 eV (1.1%), and more held layers by 0.11 eV (10.4%), where the percentages are of those energies' mean size. By rev-vdW-DF2's static energies this ending would take up more Al even at the film's Al-poor limit, so a lone fragment here binds to a face that would probably be partly covered. The film is taken to be this form of the crystal, though it may grow in another, or be amorphous.", "method": "Plane-wave PAW DFT. rev-vdW-DF2 made the structures and vibrations, from starts that learned potentials proposed, and r²SCAN+rVV10, optB88-vdW and RPBE are single points on those structures. optB88-vdW is close kin to rev-vdW-DF2, so their agreement shows little, and RPBE has no dispersion, so it binds large fragments too weakly. A star marks what is adsorbed. Each fragment is alone in its cell on a clean face, where a film that grows is crowded and rough. Energies are electronic, with no zero-point energy unless they say so. The slab is Al48Cu24, with its lowest 30 atoms held, in a cell of 1.41 nm² by 22.5 Å, with a dipole correction. Its k-mesh is 2×2 shifted for structures and 3×3 shifted for energies, which are extrapolated from a Gaussian smearing of 0.2 eV. Each energy had a search for lower electronic states. rev-vdW-DF2's also tested for a magnet, and the other methods have spin only where it found one. Free molecules and solids were relaxed in rev-vdW-DF2 too, in cells and meshes of their own, and each method has one cutoff for them and the slab. Atoms count as bonded within 1.22 times the sum of their covalent radii plus 0.1 Å, and hollows of different stacking aren't told apart. Wavenumbers are with the slab held still, so by the reduced mass the stretch of a bond to one of its atoms is too low, by up to about half where that atom is much the lighter.", "search": "The learned potential PET-MAD relaxed 112 starts, which were made by docking it at random sites. It then tried 64 changes to the lowest. Another learned potential relaxed 144 more starts. DFT relaxed 3 of the proposed structures.", "known_errors": ["Against 9 binding energies of H, O and small molecules on Ru, Rh and Ir, derived from measurements, the mean absolute error was 0.33 eV (29% of the mean size) in rev-vdW-DF2, 0.49 (43%) in r²SCAN+rVV10, 0.33 (29%) in optB88-vdW and 0.29 (25%) in RPBE. In rev-vdW-DF2, all of them were too strong. RPBE's error is mostly that of NH₃ and two alkanes, which it binds too weakly or not at all. In rev-vdW-DF2, 7 differences between them of over 0.2 eV (0.61 on average) were 25% off, and 100% had the right sign. So rev-vdW-DF2 missed our pass mark (0.2 eV and 25%, with differences under 50% off and 85% right in sign). Trends between faces are barely tested. No measured case had a halogen, a precursor or a large ligand, or was on Mo or a compound.", "A random 75 early fragments were searched again, about three times as hard and from another seed. In rev-vdW-DF2 that found a state over 0.1 eV lower (3% of a mean formation energy) in 6 of them, by at most 0.8 eV. The larger ones among them had had about 50 to 65 starts on PET-MAD, where later ones have 112."], "formation_energy_eV": {"reaction": "3 CH4(g) → CH3CCH3* + 3 H2(g)", "rev-vdW-DF2": 2.4, "r²SCAN+rVV10": 2.6, "optB88-vdW": 2.35, "RPBE": 3.34, "range": "0.99 eV, 37% of their mean size (0.25 eV without RPBE)", "signs": "agree"}, "in_rev-vdW-DF2": {"bonded": "C to 1 Al and 1 Cu", "bonds_to_the_slab_Å": {"C5–Al(s)": [1.99], "C5–Cu(s)": [2.07]}, "own_bonds_Å": {"C1–H2": 1.11, "C1–H3": 1.11, "C1–H4": 1.1, "C1–C5": 1.51, "C5–C6": 1.52, "C6–H7": 1.1, "C6–H8": 1.11, "C6–H9": 1.11}, "bader_charge_e": -0.82, "bader_charges_e": {"C1": 0.02, "H2": -0.0, "H3": -0.0, "H4": -0.03, "C5": -0.79, "C6": 0.02, "H7": -0.03, "H8": -0.0, "H9": -0.0}, "work_function_eV": {"clean": 4.6, "with_it": 4.47}, "d_band_centre_of_the_bonded_atoms_when_clean_eV": -3.3, "largest_move_of_a_slab_atom_Å": 0.11, "wavenumbers_cm-1": "64 123 137 220 234 238 264 375 452 881 924 942 975 1105 1124 1334 1352 1399 1410 1418 1431 2865 2869 2910 2913 2947 2956", "poses_and_their_eV_above_it_on_the_structures_mesh": [["C to 1 Al and 1 Cu", 0.0], ["C to 1 Al and 1 Cu", 0.18], ["C to 2 Al", 0.29]], "structure_Å": "C1 0.00 0.00 2.26; H2 0.58 -0.79 2.77; H3 -0.51 0.58 3.05; H4 -0.78 -0.50 1.66; C5 0.91 0.89 1.43; C6 1.95 1.57 2.30; H7 2.60 2.27 1.75; H8 2.60 0.83 2.79; H9 1.46 2.15 3.11; Cu(s) 1.61 -0.13 -0.22; Al(s) 0.09 1.97 -0.02"}, "run_times": ["a search for a fragment's poses with the learned potential PET-MAD (81 atoms): 322 s on 16 vCPUs (Intel Xeon).", "relaxations with a learned potential, and not DFT (81 atoms): 22 s on one shared H100.", "rev-vdW-DF2 relaxation of a slab, 4 runs (72 to 81 atoms): 53 to 95 s each on 16 vCPUs (AMD EPYC, Intel Xeon).", "rev-vdW-DF2 single point on a slab, with a search for lower electronic states, 3 runs (72 to 81 atoms): 18 to 363 s each on 16 vCPUs (AMD EPYC, Intel Xeon).", "r²SCAN+rVV10 single point on a slab, with a search for lower electronic states, 2 runs (72 to 81 atoms): 152 to 267 s each on 16 vCPUs (Intel Xeon).", "optB88-vdW single point on a slab, with a search for lower electronic states, 2 runs (72 to 81 atoms): 28 to 55 s each on 16 vCPUs (AMD EPYC).", "RPBE single point on a slab, with a search for lower electronic states, 2 runs (72 to 81 atoms): 21 to 48 s each on 16 vCPUs (AMD EPYC).", "rev-vdW-DF2 force constants of an adsorbate by finite differences in the DFT code, 2 runs (81 atoms): 282 to 511 s each on 16 vCPUs (AMD EPYC, Intel Xeon)."]}